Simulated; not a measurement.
{"formula": "ScCoIr", "space_group": "Imma", "property": "plasma frequency and Fermi velocity", "method": {"name": "r²SCAN", "program": "The DFT code and BoltzTraP2 26.3.1", "known_error": "In our tests on 28 metals, its plasma frequencies missed the measured ones by 13% in the median and were mostly too high, most of all in the magnets Fe and FeSn, at 1.7 and 2.6 times the measured."}, "notes": ["BoltzTraP2 interpolated the bands from 356 irreducible k-points. The sums over the Fermi surface are at 300 K, without spin–orbit coupling. The plasma frequency is Drude's, unscreened. All electrons are taken to have one mean free path λ, which isn't calculated. Correlations that make electrons heavier are left out.", "These are the figures of the magnetic order that is given, and can change much with that order.", "The remaining notes are on the crystal's structure and ground state.", "r²SCAN puts the magnetic metals Cr, Fe and Co too low in energy beside many of their compounds, so one that has been made can seem unstable, most of all where that element is among its competing phases.", "r²SCAN can give a metal moments that are too large, or that the real one lacks, and can choose the wrong order."], "values": {"plasma_frequency_eV": 3.79, "rms_fermi_velocity_1e5_m_per_s": 3.69, "resistivity_times_mean_free_path_1e-16_ohm_m2": 14.3, "lowest_plasma_frequency_eV": 3.67, "highest_plasma_frequency_eV": 4.02, "resistivity_times_mean_free_path_along_best_axis_1e-16_ohm_m2": 13.5, "resistivity_times_mean_free_path_along_worst_axis_1e-16_ohm_m2": 15.4, "spin_polarisation_of_current_percent": 24}, "structure": {"cell": {"a": 4.819, "b": 5.419, "c": 6.997}, "sites": [["Sc", "4e", 0, 0.25, 0.6192], ["Co", "4c", 0.25, 0.25, 0.25], ["Ir", "4a", 0, 0, 0]], "relaxed_in": "r²SCAN", "starting_structure": "a calculated one from the Alexandria database"}, "ground_state": {"method": "r²SCAN", "program": "dft", "energy_above_hull_meV_per_atom": 95, "magnetic_order": "ferromagnetic"}, "notes_on_the_results": {"notes": ["The plasma frequency is 4.02 eV along c, 3.69 along b and 3.67 along a, with a root mean square of 3.79.", "The resistivity times λ is 13.5 × 10⁻¹⁶ Ω m² along c, 14.3 along a and 15.4 along b, with a harmonic mean of 14.3.", "The mean plasma frequency is 2.98 eV for the majority spin and 2.35 eV for the minority spin, which add in squares. In these sums the two spins have 0.21 and 0.41 states per eV and atom, with root-mean-square velocities of 4.98 and 2.81 × 10⁵ m/s. With one relaxation time, the current's spin polarisation is 24%, in favour of the majority spin."]}, "run_times": {"this_property": ["r²SCAN single point with band energies, 3 runs (6 atoms, 10×10×10 k-mesh, spin-polarised): from 13 s (bands at 320 k-points) to 17 s (bands at 356 k-points) on 16 vCPUs, summing to 47 s.", "BoltzTraP2, band interpolation and Boltzmann transport, 2 runs (6 atoms, 12 bands): 10 s (140 irreducible k-points) and 11 s (356 irreducible k-points) on 4 vCPUs (AMD EPYC).", "Together these used 14 vCPU-minutes."]}}